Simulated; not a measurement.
{"formula": "BaCuZn2", "space_group": "R3m", "property": "Bader charges", "method": {"name": "r²SCAN, with Bader's analysis of the density", "program": "our DFT code", "known_error": "In our tests on over 100 crystals, our DFT code's and VASP's mean charges of an element differed by 0.01 e in the median, and by about 0.3 e at most, in perchlorates, where our DFT code's match a calculation with all the electrons."}, "notes": ["Sites are numbered by element in the order of the structure's list, and are given only where an element's atoms differ by 0.05 e or more.", "A Bader charge is not an oxidation state: in a salt it's usually smaller, and in an alloy it also counts how the atoms share the space.", "Our own script averages the atoms' charges, and gives any maximum of the density on a bond between two like atoms of a non-metal or metalloid to those atoms.", "Electrons between the atoms, as in an electride, count as an atom's unless the density has a maximum there."], "caution": "The crystal's structure or ground state is in some doubt; see the notes after the results.", "structure": {"cell": {"a": 4.335, "c": 17.305}, "sites": [["Ba", "3a", 0, 0, 0], ["Cu", "3a", 0, 0, 0.1861], ["Zn", "3a", 0, 0, 0.5071], ["Zn", "3a", 0, 0, 0.8129]], "relaxed_in": "r²SCAN", "starting_structure": "a calculated one from the Alexandria database"}, "values": {"mean_charges_e": {"Ba": 1.14, "Cu": -0.52, "Zn": -0.31}, "charges_of_unlike_sites_e": {"Zn1": -0.28, "Zn2": -0.33}, "mean_basin_volumes_Å3": {"Ba": 31.8, "Cu": 20.0, "Zn": 21.1}}, "ground_state": {"method": "r²SCAN", "program": "our DFT code", "energy_above_hull_meV_per_atom": 7, "magnetic_order": "none"}, "notes_on_the_results": {"notes": ["The remaining notes are on the crystal's structure and ground state.", "The crystal lies 7 meV per atom above another structure of this formula, one from Alexandria in space group P2_1/m."]}, "run_times": {"this_property": ["Our DFT code, r²SCAN single point with Bader charges (4 atoms, 2,560 k-points): 87 s on 4 vCPUs (Intel Xeon)."]}}